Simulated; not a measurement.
{"material": "amorphous SiO₂/largely crystalline HfO₂ with an oxide layer of 75% Ca and 25% Zr", "family": "dipole layers between amorphous silica and largely crystalline hafnia", "design": {"dopant": "Ca", "codopant": "Zr", "share": 25}, "added_cations_1e14_per_cm2": {"Ca": 5.44, "Zr": 1.81}, "method": "Learned potentials made this structure. NEP89 quenched the two films, and PET-MAD relaxed them, and then, with every mass set to 25 u, melted the middle of the stack at 5000 K, held it at 3200 K for 4.5 ps, cooled it to 1400 K in 9 ps and then to 100 K, and relaxed it. r²SCAN at 500 eV (PAW, Γ point, dipole correction) then relaxed it for up to 12 steps, towards 0.12 eV/Å. Atoms tagged 0 stayed where the potentials put them, and those tagged 2 moved as one body. The undoped stacks' and crystalline oxides' values were calculated beforehand in the DFT code, with the same PAW files. A threshold shift is the vacuum step of a blank, which is the same stack with a layer of HfO₂, less this stack's.", "check_against_measurements": "This method missed its check: for six elements, differences between mean shifts were 0.32 V off, where 0.25 was allowed and predicting no change gives 0.44. That supports a large change's direction, and not its size. The other quantities are unchecked. No measured shift was compared for Ca. No measured shift was compared for Zr.", "limits": "There is no silicon channel, gate metal or fixed charge, and the layer was put at the interface by hand. The potentials have no explicit long-range electrostatics. PET-MAD's energies favour large dipoles more than r²SCAN's do, so it probably exaggerates differences between layers. The slab's free faces can set its gap. The melt's height is fixed by an assumed volume for each oxide, which the added thickness mostly repeats.", "note": "This is one small glass. Its step scatters from glass to glass by 0.6 to 1.2 V, depending on the layer, so only the mean of many is a prediction. A state's shares are as the DFT code divides it among the atoms, and another division would give other shares.", "zero_of_the_shifts": "The blank only adds HfO₂ to HfO₂, which should shift nothing, yet its vacuum step lies 0.26 ± 0.05 V from that of the stack with no layer, for an unknown cause. So the zero of these shifts is unsure by about that much, and those from the blank were mostly more negative than the measured ones.", "threshold_shift_of_all_cells_V": {"mean": -0.646, "standard_error": 0.07, "cells": 127, "mean_from_the_stack_with_no_layer": -0.382}, "r2SCAN": {"vacuum_step_hafnia_less_silica_eV": -0.723, "slab_gap_eV": 4.389, "highest_filled_state_shares": {"O": 0.91, "Si": 0.0, "Hf": 0.01, "Ca": 0.08, "Zr": 0.0}, "lowest_empty_state_shares": {"O": 0.42, "Si": 0.01, "Hf": 0.44, "Ca": 0.02, "Zr": 0.1}, "threshold_shift_V": -0.284, "largest_force_left_eV_per_angstrom": 0.054, "dopants": {"Ca": {"effective_coordination_number": 4.77, "oxygen_bond_angstrom": 2.331, "share_of_its_oxygens_on_Si": 0.48, "share_of_its_oxygens_on_Hf": 0.52}, "Zr": {"effective_coordination_number": 5.03, "oxygen_bond_angstrom": 2.054, "share_of_its_oxygens_on_Si": 0.3, "share_of_its_oxygens_on_Hf": 0.7}}, "Si_O_Si_bridges": 44, "oxygens_on_one_Si": 8, "O_O_bonds": 0}, "structure_from_the_learned_potentials": {"cell_angstrom": [10.5, 10.5, 29.0], "elements": "O Si O Si O O O O O O Si O Si O O O O Si O Si O O O Si O O Si O O O O Si Si Si O O Si O Si O O O O O O O Si Si Si O Si O Si Si O Si O O O O Si O Si Si O O O O O O Si O O Hf O O Hf Hf Hf Hf O Hf O O Hf O Hf Hf Hf Hf O Hf O O O Hf O O Hf Hf O O O O O O O O O O O Hf Hf O O O O O Hf O Hf Hf O Hf Hf O O O Hf O O O O O O O Hf O O O O O O O O Ca O O O Ca Ca O O O O O Zr Ca Ca Zr Ca O", "tags": "011100111010010010100100011001100000111000110001110100000111101111111011211212222112122221111221122112222122121211212221211211122221121111121211111111111111111111", "positions_angstrom": [[3.092, 1.121, 7.705], [9.688, 7.345, 14.878], [5.302, 5.904, 10.007], [5.961, 8.985, 10.952], [2.183, 6.984, 5.914], [3.866, 6.94, 7.954], [1.561, 2.28, 9.655], [10.27, 7.765, 13.319], [4.278, 1.113, 10.685], [9.058, 6.115, 8.623], [3.299, 10.276, 10.865], [5.565, 9.463, 7.546], [1.804, 0.98, 8.67], [10.457, 7.126, 10.601], [3.583, 2.873, 5.891], [0.832, 9.074, 6.552], [9.497, 2.15, 10.183], [8.568, 6.41, 7.112], [2.173, 10.258, 9.679], [7.041, 9.083, 8.108], [3.903, 4.361, 8.188], [0.006, 8.433, 15.795], [1.005, 6.893, 8.225], [4.42, 4.039, 6.674], [9.868, 6.897, 6.223], [6.267, 7.669, 11.815], [5.77, 1.333, 11.313], [9.535, 0.22, 5.544], [8.294, 2.97, 8.173], [2.881, 3.974, 12.575], [4.37, 9.043, 10.614], [8.001, 0.454, 6.077], [0.483, 0.132, 6.279], [3.167, 1.306, 6.1], [6.786, 10.088, 5.339], [8.024, 4.979, 6.49], [2.826, 5.372, 11.823], [6.572, 5.206, 12.382], [8.01, 4.557, 12.055], [7.524, 7.674, 7.354], [7.779, 2.079, 5.898], [0.487, 0.898, 7.726], [6.96, 8.92, 9.684], [9.25, 5.57, 12.327], [7.997, 10.326, 7.606], [5.934, 3.531, 6.88], [3.774, 6.914, 6.31], [8.07, 2.764, 9.744], [0.349, 3.037, 10.4], [2.651, 10.364, 12.324], [7.532, 3.424, 6.822], [4.096, 6.272, 12.28], [3.947, 5.738, 9.061], [5.308, 9.598, 5.95], [4.627, 8.132, 5.598], [0.841, 7.464, 6.701], [4.285, 0.281, 5.532], [6.783, 1.879, 10.159], [6.363, 10.334, 11.774], [9.601, 0.837, 13.261], [9.809, 2.402, 13.174], [4.343, 5.45, 5.846], [0.022, 6.128, 9.305], [5.561, 6.225, 11.611], [7.94, 4.196, 10.486], [1.428, 6.051, 12.43], [0.289, 4.583, 9.834], [2.765, 5.576, 10.187], [8.341, 3.197, 12.915], [1.712, 0.873, 5.467], [10.434, 6.661, 12.137], [5.654, 2.085, 12.702], [3.822, 3.147, 21.654], [6.563, 8.783, 18.38], [4.995, 6.045, 17.634], [9.023, 8.394, 23.609], [1.168, 8.226, 17.482], [10.32, 3.142, 23.237], [2.408, 8.395, 22.136], [5.072, 3.143, 23.239], [6.543, 10.143, 21.847], [6.648, 1.456, 17.32], [7.87, 10.326, 17.947], [9.072, 6.642, 21.651], [9.178, 10.317, 19.548], [9.022, 1.396, 23.609], [10.319, 6.642, 23.237], [10.321, 10.142, 23.238], [7.657, 1.393, 22.133], [3.581, 6.434, 16.181], [2.601, 8.315, 20.081], [3.857, 3.21, 19.507], [5.442, 2.927, 18.221], [9.072, 10.142, 21.652], [3.774, 8.396, 23.612], [6.53, 4.757, 18.39], [2.33, 9.947, 17.914], [3.773, 4.9, 23.613], [2.407, 4.896, 22.137], [3.934, 6.598, 19.573], [7.552, 6.855, 18.034], [0.964, 4.893, 23.659], [3.773, 1.396, 23.612], [9.023, 4.895, 23.61], [1.294, 6.645, 21.848], [9.884, 5.75, 15.121], [9.073, 3.143, 21.651], [6.216, 8.392, 23.657], [10.389, 1.359, 19.102], [6.545, 3.142, 21.848], [2.655, 8.14, 15.889], [5.071, 10.142, 23.238], [1.325, 4.894, 18.175], [2.518, 6.712, 18.076], [6.215, 1.393, 23.66], [10.381, 4.834, 19.678], [1.294, 3.143, 21.85], [1.294, 10.145, 21.849], [7.658, 4.893, 22.134], [7.959, 3.201, 18.033], [2.406, 1.394, 22.137], [9.179, 6.693, 19.385], [7.937, 8.462, 20.0], [7.657, 8.394, 22.134], [3.63, 9.991, 19.503], [5.126, 4.909, 19.867], [7.966, 1.464, 20.082], [3.822, 10.144, 21.653], [5.07, 6.642, 23.237], [6.543, 6.643, 21.846], [3.823, 6.646, 21.653], [7.875, 5.003, 19.927], [10.308, 8.719, 18.974], [0.965, 8.393, 23.661], [5.04, 6.329, 14.858], [3.034, 1.374, 20.006], [9.331, 3.059, 19.501], [2.201, 5.064, 16.103], [2.588, 4.914, 19.963], [0.965, 1.392, 23.661], [5.058, 8.291, 19.574], [6.215, 4.892, 23.659], [5.239, 0.035, 18.328], [10.479, 6.496, 17.818], [10.436, 3.521, 17.415], [1.243, 4.598, 14.226], [2.54, 3.234, 18.058], [10.295, 3.015, 14.601], [0.395, 3.004, 12.057], [7.214, 0.986, 14.011], [3.423, 1.883, 13.32], [5.785, 8.441, 16.583], [7.22, 4.871, 16.308], [8.116, 7.705, 14.844], [5.696, 0.936, 15.716], [2.313, 0.882, 15.128], [6.664, 6.781, 15.832], [1.377, 1.568, 17.16], [3.958, 10.054, 16.119], [8.942, 3.754, 16.086], [0.991, 9.988, 13.916], [8.063, 2.007, 15.832]]}, "structure_after_r2SCAN": {"cell_angstrom": [10.5, 10.5, 29.0], "elements": "O Si O Si O O O O O O Si O Si O O O O Si O Si O O O Si O O Si O O O O Si Si Si O O Si O Si O O O O O O O Si Si Si O Si O Si Si O Si O O O O Si O Si Si O O O O O O Si O O Hf O O Hf Hf Hf Hf O Hf O O Hf O Hf Hf Hf Hf O Hf O O O Hf O O Hf Hf O O O O O O O O O O O Hf Hf O O O O O Hf O Hf Hf O Hf Hf O O O Hf O O O O O O O Hf O O O O O O O O Ca O O O Ca Ca O O O O O Zr Ca Ca Zr Ca O", "tags": "011100111010010010100100011001100000111000110001110100000111101111111011211212222112122221111221122112222122121211212221211211122221121111121211111111111111111111", "positions_angstrom": [[3.092, 1.121, 7.705], [9.784, 7.728, 14.748], [5.299, 5.909, 9.998], [5.985, 9.035, 10.957], [2.183, 6.984, 5.914], [3.866, 6.94, 7.954], [1.585, 2.306, 9.626], [10.341, 8.011, 13.173], [4.343, 1.167, 10.617], [9.058, 6.115, 8.623], [3.353, 10.35, 10.853], [5.565, 9.463, 7.546], [1.804, 0.98, 8.67], [10.463, 7.202, 10.54], [3.583, 2.873, 5.891], [0.832, 9.074, 6.552], [9.544, 2.193, 10.19], [8.568, 6.41, 7.112], [2.193, 10.284, 9.695], [7.041, 9.083, 8.108], [3.903, 4.361, 8.188], [0.102, 8.848, 15.622], [1.005, 6.893, 8.225], [4.42, 4.039, 6.674], [9.868, 6.897, 6.223], [6.305, 7.704, 11.786], [5.829, 1.374, 11.264], [9.535, 0.22, 5.544], [8.294, 2.97, 8.173], [2.916, 4.137, 12.561], [4.394, 9.092, 10.618], [8.001, 0.454, 6.077], [0.483, 0.132, 6.279], [3.167, 1.306, 6.1], [6.786, 10.088, 5.339], [8.024, 4.979, 6.49], [2.816, 5.512, 11.784], [6.555, 5.244, 12.352], [8.026, 4.671, 12.016], [7.524, 7.674, 7.354], [7.779, 2.079, 5.898], [0.487, 0.898, 7.726], [6.978, 8.959, 9.682], [9.208, 5.756, 12.286], [7.997, 10.326, 7.606], [5.934, 3.531, 6.88], [3.774, 6.914, 6.31], [8.117, 2.792, 9.748], [0.392, 3.084, 10.386], [2.747, 10.518, 12.318], [7.532, 3.424, 6.822], [4.084, 6.415, 12.229], [3.947, 5.738, 9.061], [5.308, 9.598, 5.95], [4.627, 8.132, 5.598], [0.841, 7.464, 6.701], [4.285, 0.281, 5.532], [6.854, 1.868, 10.11], [6.378, 10.383, 11.773], [9.714, 1.08, 13.406], [9.92, 2.636, 13.225], [4.343, 5.45, 5.846], [0.02, 6.152, 9.298], [5.559, 6.284, 11.594], [7.961, 4.235, 10.466], [1.416, 6.169, 12.386], [0.312, 4.617, 9.806], [2.746, 5.635, 10.155], [8.426, 3.358, 12.906], [1.712, 0.873, 5.467], [10.432, 6.809, 12.092], [5.748, 2.208, 12.602], [3.993, 3.81, 21.513], [6.704, 9.405, 18.235], [5.126, 6.697, 17.463], [9.194, 9.057, 23.467], [1.274, 8.834, 17.338], [10.49, 3.806, 23.096], [2.579, 9.058, 21.995], [5.242, 3.806, 23.097], [6.714, 10.806, 21.705], [6.731, 2.081, 17.234], [7.987, 10.956, 17.817], [9.243, 7.305, 21.51], [9.302, 10.965, 19.408], [9.193, 2.059, 23.467], [10.49, 7.305, 23.095], [10.492, 10.805, 23.096], [7.827, 2.056, 21.992], [3.674, 7.09, 16.028], [2.747, 8.96, 19.941], [3.977, 3.862, 19.367], [5.556, 3.578, 18.104], [9.242, 10.805, 21.51], [3.944, 9.059, 23.471], [6.656, 5.397, 18.264], [2.467, 10.559, 17.782], [3.944, 5.563, 23.471], [2.578, 5.559, 21.996], [4.072, 7.257, 19.428], [7.684, 7.485, 17.89], [1.135, 5.556, 23.518], [3.944, 2.059, 23.47], [9.194, 5.558, 23.468], [1.465, 7.308, 21.706], [9.992, 6.142, 15.04], [9.244, 3.806, 21.509], [6.387, 9.055, 23.515], [10.523, 1.992, 18.968], [6.716, 3.806, 21.707], [2.733, 8.788, 15.696], [5.242, 10.805, 23.096], [1.451, 5.529, 18.064], [2.647, 7.382, 17.928], [6.386, 2.056, 23.518], [10.527, 5.469, 19.572], [1.465, 3.806, 21.708], [1.465, 10.808, 21.707], [7.828, 5.556, 21.992], [8.076, 3.841, 17.919], [2.577, 2.058, 21.996], [9.297, 7.331, 19.255], [8.086, 9.11, 19.856], [7.827, 9.057, 21.992], [3.76, 10.638, 19.372], [5.262, 5.575, 19.724], [8.104, 2.121, 19.932], [3.993, 10.807, 21.512], [5.241, 7.305, 23.096], [6.714, 7.306, 21.705], [3.994, 7.309, 21.511], [8.019, 5.661, 19.783], [10.43, 9.393, 18.783], [1.136, 9.056, 23.519], [5.123, 6.956, 14.701], [3.17, 2.028, 19.86], [9.478, 3.701, 19.363], [2.324, 5.707, 16.009], [2.731, 5.574, 19.812], [1.136, 2.056, 23.52], [5.2, 8.929, 19.43], [6.386, 5.555, 23.518], [5.379, 0.665, 18.226], [10.611, 7.127, 17.717], [10.554, 4.148, 17.312], [1.43, 4.852, 14.274], [2.659, 3.865, 17.918], [10.387, 3.387, 14.584], [0.47, 3.12, 12.03], [7.323, 1.338, 14.031], [3.532, 2.11, 13.213], [5.927, 9.088, 16.426], [7.312, 5.454, 16.173], [8.228, 8.135, 14.692], [5.748, 1.558, 15.65], [2.383, 1.387, 15.03], [6.728, 7.357, 15.716], [1.483, 2.163, 17.051], [4.07, 10.648, 16.037], [9.021, 4.303, 15.991], [1.154, 10.269, 13.944], [8.13, 2.553, 15.761]]}, "run_times": ["melt and quench of 2 cells with the learned potential PET-MAD, 64 runs (162 atoms): 1,955 to 5,903 s each on 4 vCPUs (AMD EPYC, Intel Xeon).", "r²SCAN relaxation, 127 runs (162 atoms): 81 to 926 s each on 16 vCPUs (AMD EPYC, Intel Xeon).", "HSE06 single point, 4 runs (162 atoms): 489 to 983 s each on 16 vCPUs (AMD EPYC, Intel Xeon)."]}